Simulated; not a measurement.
{"formula": "Ni2RhSb", "space_group": "C2/m", "property": "Bader charges", "method": {"name": "r²SCAN, with Bader's analysis of the density", "program": "our DFT code", "known_error": "In our tests on over 100 crystals, our DFT code's and VASP's mean charges of an element differed by 0.01 e in the median, and by about 0.3 e at most, in perchlorates, where our DFT code's match a calculation with all the electrons."}, "notes": ["Sites are numbered by element in the order of the structure's list, and are given only where an element's atoms differ by 0.05 e or more.", "A Bader charge is not an oxidation state: in a salt it's usually smaller, and in an alloy it also counts how the atoms share the space.", "Our own script averages the atoms' charges, and gives any maximum of the density on a bond between two like atoms of a non-metal or metalloid to those atoms.", "Electrons between the atoms, as in an electride, count as an atom's unless the density has a maximum there.", "The values leave out spin–orbit coupling."], "caution": "The crystal's structure or ground state is in some doubt; see the notes after the results.", "values": {"mean_charges_e": {"Ni": 0.0, "Rh": -0.44, "Sb": 0.44}, "charges_of_unlike_sites_e": {"Ni1": 0.11, "Ni2": -0.03, "Ni3": -0.04}, "mean_basin_volumes_Å3": {"Ni": 11.3, "Rh": 15.4, "Sb": 16.2}}, "structure": {"cell": {"a": 8.205, "b": 3.861, "c": 7.721, "beta": 117.83}, "sites": [["Ni", "2a", 0, 0, 0], ["Ni", "2c", 0, 0, 0.5], ["Ni", "4i", 0.2477, 0, 0.3823], ["Rh", "4i", 0.2548, 0, 0.8695], ["Sb", "4i", 0.4995, 0, 0.2597]], "relaxed_in": "r²SCAN", "starting_structure": "a calculated one from the Alexandria database"}, "ground_state": {"method": "r²SCAN", "program": "our DFT code", "energy_above_hull_meV_per_atom": 104, "magnetic_order": "antiferromagnetic"}, "notes_on_the_results": {"notes": ["The remaining notes are on the crystal's structure and ground state.", "DFT often gives a metal weak moments that the real one lacks, so this one's may not be real."]}, "run_times": {"this_property": ["Our DFT code, r²SCAN single point with Bader charges (32 atoms, 288 k-points, spin-polarised): 29 min on 16 vCPUs (Intel Xeon)."]}}